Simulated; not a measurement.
{"formula": "LiPF", "space_group": "P-3m1", "property": "effective masses", "method": {"name": "r²SCAN+rVV10 without spin–orbit coupling or phonons, as the bare bands' conductivity masses, averaged over each edge's carriers at 300 K", "program": "The DFT code and BoltzTraP2 26.3.1", "known_error": "In our tests against HSE06 with spin–orbit coupling, r²SCAN's mean masses were 8% off for the electrons of 12 semiconductors and 13% off for the holes of nine, which were mostly too light."}, "notes": ["A carrier's mass is the harmonic mean over directions.", "The distance to the next band is the least at one k-point, among the states within 0.1 eV of the edge.", "Values are capped at 50 mₑ. A heavier mass is only rough, and the interpolation's noise can make it far too light.", "Coordinates of k are in the reciprocal axes of the conventional cell.", "The remaining notes are on the crystal's structure and ground state.", "The gap in r²SCAN+rVV10 is typically 20 to 30% too narrow, by our tests."], "values": {"electron_mass_mₑ": 0.35, "electron_masses_by_direction_mₑ": {"in the ab plane": 0.23, "along c": "over 50"}, "electron_density_of_states_mass_mₑ": 4.6, "effective_density_of_conduction_states_at_300_K_per_cm3": 2.5e+20, "conduction_bottom_at": "near k = (0, 0.37, 0.3)", "distance_to_the_next_conduction_band_eV": 1.46, "hole_mass_mₑ": 2.9, "hole_masses_by_direction_mₑ": {"in the ab plane": 2.0, "along c": 25}, "hole_density_of_states_mass_mₑ": 15, "effective_density_of_valence_states_at_300_K_per_cm3": 1.4e+21, "valence_top_at": "near k = (0.15, 0.15, 0)", "distance_to_the_next_valence_band_eV": 0.64}, "structure": {"cell": {"a": 3.23, "c": 9.19}, "sites": [["Li", "2d", "1/3", "2/3", 0.1034], ["P", "2d", "1/3", "2/3", 0.4331], ["F", "2d", "1/3", "2/3", 0.8884]], "relaxed_in": "r²SCAN+rVV10", "starting_structure": "a calculated one from the Alexandria database"}, "ground_state": {"method": "r²SCAN+rVV10", "program": "dft", "energy_above_hull_meV_per_atom": 93, "magnetic_order": "none"}, "notes_on_the_results": {"notes": ["Electrons, whose edge lies at a point near k = (0, 0.37, 0.3): 0.23 mₑ in the ab plane and 110 along c, with a harmonic mean of 0.35. Their density-of-states mass, with all bands and valleys, is 4.59 mₑ. At the edge's own wavevector, the next band lies 1.95 eV higher. Among the states within 0.1 eV of the edge, that vertical distance falls to about 1.46 eV."]}, "run_times": {"this_property": ["r²SCAN+rVV10 single point with band energies, 4 runs (6 atoms, 144 k-points): from 4 s (bands at 1 k-point) to 12 s (bands at 287 k-points) on 4 vCPUs (Intel Xeon), summing to 32 s.", "r²SCAN+rVV10 single point with band energies, 2 runs (6 atoms, 144 k-points, bands at 320 k-points): 4 to 6 s each on 16 vCPUs.", "BoltzTraP2, band interpolation and Boltzmann transport (6 atoms, 4 bands, 584 irreducible k-points): 13 s on 4 vCPUs (AMD EPYC).", "Together these used 5.7 vCPU-minutes."]}}